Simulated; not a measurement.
{"formula": "V2O3F3", "space_group": "P1", "property": "altermagnetism and spin splitting", "method": {"name": "r²SCAN+U (U = 1 eV on V)", "program": "dft", "known_error": "Its classing of a given order agreed with a second analysis for all 137 antiferromagnets in our tests, so it is as sure as the calculated order and structure."}, "notes": ["The remaining notes are on the crystal's structure and ground state.", "r²SCAN+U can choose the wrong magnetic order, or give one to a crystal that really has none.", "A U can give moments to a compound with one d electron that really has none, as it does the metal SrVO₃, and VO₂, whose ions really pair."], "caution": "The crystal's structure or ground state is in some doubt; see the notes after the results.", "values": {"is_altermagnet": false, "largest_spin_moment_within_a_sphere_μB": 0.73}, "structure": {"cell": {"a": 5.086, "b": 5.251, "c": 12.575, "alpha": 88.77, "beta": 90.04, "gamma": 61.48}, "sites": [["V", "1a", 0, 0, 0], ["V", "1a", 0.013, 0.9997, 0.5066], ["V", "1a", 0.3242, 0.3703, 0.1651], ["V", "1a", 0.3486, 0.3348, 0.6699], ["V", "1a", 0.6808, 0.6948, 0.3439], ["V", "1a", 0.7273, 0.5969, 0.8338], ["O", "1a", 0.0073, 0.513, 0.7183], ["O", "1a", 0.1029, 0.4543, 0.2659], ["O", "1a", 0.1455, 0.6383, 0.0773], ["O", "1a", 0.336, 0.8395, 0.3821], ["O", "1a", 0.5421, 0.4498, 0.776], ["O", "1a", 0.6758, 0.1656, 0.0525], ["O", "1a", 0.7742, 0.1337, 0.602], ["O", "1a", 0.8461, 0.7924, 0.4364], ["O", "1a", 0.9628, 0.3343, 0.9136], ["F", "1a", 0.2134, 0.1023, 0.1072], ["F", "1a", 0.2498, 0.1893, 0.5435], ["F", "1a", 0.3135, 0.6567, 0.5784], ["F", "1a", 0.4437, 0.8059, 0.9338], ["F", "1a", 0.4714, 0.9765, 0.739], ["F", "1a", 0.5832, 0.5008, 0.2155], ["F", "1a", 0.6382, 0.9745, 0.243], ["F", "1a", 0.7964, 0.3162, 0.4033], ["F", "1a", 0.9101, 0.8532, 0.8759]], "relaxed_in": "r²SCAN+U (U = 1 eV on V)", "starting_structure": "a calculated one from the Alexandria database"}, "ground_state": {"method": "r²SCAN+U", "program": "dft", "energy_above_hull_meV_per_atom": 14, "magnetic_order": "antiferromagnetic"}, "notes_on_the_results": {"notes": ["In the calculated order, spins are opposed in 1/3 of the V2–V4 pairs at 3.64 Å and in all of the V1–V4 pairs at 5.04 Å. An element's sites are numbered as they come in the structure. The real crystal's pattern can be another.", "It isn't an altermagnet, since a translation takes one spin's atoms to the other's, which makes the two spins' bands the same at every k-point. None of the orders that were searched is one.", "The remaining notes are on the crystal's structure and ground state.", "Another structure of this formula, one built by analogy in space group P-1, is large and not calculated here, and lies about 9 meV per atom below the crystal by learned potentials' estimate. The estimate rests on a structure that a learned potential relaxed, and DFT didn't."]}}